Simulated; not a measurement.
{"formula": "VMoCr2", "space_group": "Fm-3m", "property": "Bader charges", "method": {"name": "r²SCAN, with Bader's analysis of the density", "program": "our DFT code", "known_error": "In our tests on over 100 crystals, our DFT code's and VASP's mean charges of an element differed by 0.01 e in the median, and by about 0.3 e at most, in perchlorates, where our DFT code's match a calculation with all the electrons."}, "notes": ["A Bader charge is not an oxidation state: in a salt it's usually smaller, and in an alloy it also counts how the atoms share the space.", "Our own script averages the atoms' charges, and gives any maximum of the density on a bond between two like atoms of a non-metal or metalloid to those atoms.", "Electrons between the atoms, as in an electride, count as an atom's unless the density has a maximum there.", "The remaining notes are on the crystal's structure and ground state.", "r²SCAN puts the magnetic metals Cr, Fe and Co too low in energy beside many of their compounds, so one that has been made can seem unstable, most of all where that element is among its competing phases.", "r²SCAN can give a metal moments that are too large, or that the real one lacks, and can choose the wrong order."], "structure": {"cell": {"a": 5.959}, "sites": [["V", "4a", 0, 0, 0], ["Mo", "4b", 0.5, 0.5, 0.5], ["Cr", "8c", 0.25, 0.25, 0.25]], "relaxed_in": "r²SCAN", "starting_structure": "a calculated one from the Alexandria database"}, "values": {"mean_charges_e": {"V": 0.65, "Mo": -0.51, "Cr": -0.07}, "mean_basin_volumes_Å3": {"V": 10.9, "Mo": 17.1, "Cr": 12.4}}, "ground_state": {"method": "r²SCAN", "program": "our DFT code", "energy_above_hull_meV_per_atom": 115, "magnetic_order": "ferrimagnetic"}, "run_times": {"this_property": ["Our DFT code, r²SCAN single point with Bader charges (4 atoms, 16×16×16 k-mesh, spin-polarised): 44 s on 4 vCPUs (Intel Xeon)."]}}